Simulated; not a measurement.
{"formula": "CsCoPdF6", "space_group": "Imma", "property": "refractive index and optical absorption", "method": {"name": "r²SCAN+U by independent particles, moved to HSE06's gap, without excitons, local fields, phonons or spin–orbit coupling", "program": "dft", "known_error": "We have no test on magnets, and in our tests on 54 other crystals with direct gaps over 1.2 eV, it missed the refractive index measured below the gap by 3% on average."}, "notes": ["The onsets share the error of HSE06's gap. In our tests on 44 magnetic insulators of 3d metals, HSE06 missed the measured gap, mostly an edge of absorption, by 0.7 eV on average, and was usually too wide.", "Coordinates of k are in the reciprocal axes of the conventional cell.", "The remaining notes are on the crystal's structure and ground state.", "r²SCAN+U can choose the wrong magnetic order, or give one to a crystal that really has none."], "caution": "Some of these results are doubtful; see the notes after them.", "structure": {"cell": {"a": 7.303, "b": 7.87, "c": 10.303}, "sites": [["Cs", "4e", 0, 0.25, 0.6168], ["Co", "4c", 0.25, 0.25, 0.25], ["Pd", "4a", 0, 0, 0], ["F", "4e", 0, 0.25, 0.3193], ["F", "4e", 0, 0.25, 0.9177], ["F", "16j", 0.1977, 0.0577, 0.1227]], "relaxed_in": "r²SCAN+U (U = 2.3 eV on Co)", "starting_structure": "a calculated one from the Alexandria database"}, "values": {"refractive_index_at_long_wavelengths": 1.84, "electronic_permittivity": 3.4, "refractive_index_at_589_nm": 2.37, "refractive_index_at_589_nm_by_polarisation": {"along a": 2.05, "along b": 2.72, "along c": 2.31}, "birefringence_at_long_wavelengths": 0.221, "birefringence_at_589_nm": 0.736, "abbe_number": null, "onset_of_direct_absorption_at_1_per_μm_eV": 1.98, "onset_above_band_gap_eV": 0.03, "onset_of_direct_absorption_at_10_per_μm_eV": 2.43, "direct_absorption_at_589_nm_per_μm": 5.1, "efficiency_of_an_ideal_solar_cell_0.5_μm_thick_by_direct_absorption_percent": 22.6}, "ground_state": {"method": "r²SCAN+U", "program": "dft", "energy_above_hull_meV_per_atom": 18, "magnetic_order": "antiferromagnetic"}, "notes_on_the_results": {"notes": ["Every transition is moved up by 1.01 eV, which makes the least direct gap 1.94 eV, as in HSE06. That is also its band gap.", "The transition across r²SCAN+U's least direct gap, at the zone-boundary point k = (0.5, 0.5, 0), is forbidden or nearly so: its Kane energy 2|p|²/m is under 0.01 eV. No transition at that point up to 3.0 eV higher has a mean Kane energy of 1 eV.", "Some polarisation reaches 1 per μm at 1.95 eV, and at 2.04 eV all of them do, a spread of 0.09 eV. By axis, it is first reached at 1.97 eV along a, 2.04 eV along b and 1.95 eV along c.", "Up to 9 eV, the mean ε₂, smoothed by 0.1 eV, has 5 peaks, of which the lowest in energy and the most prominent are 4.8 at 2.5 eV, 1.4 at 3.9 eV, 2.0 at 5.9 eV and 1.8 at 7.3 eV.", "Light of 589 nm lies above the direct gap, so the index there is the real part of a complex one, which we haven't tested and which can change fast with the wavelength. The mean index doesn't rise from 656 nm to 486, where it is 2.14 and 1.98, so it has no Abbe number.", "Sunlight (AM1.5G) offers 15.9 mA/cm² above the band gap of 1.94 eV, of which a film 500 nm thick on a mirror, with no reflection at its front, absorbs 14.9. With only the radiative loss of a perfect absorber with that gap, a film's efficiency would be 22.6%. That is as uncertain as the absorption near the edge.", "The shift exceeds the gap that it corrects, so the strength of the absorption near the edge is uncertain. Where that absorption is strong, the index is uncertain too, even at long wavelengths. In a magnet one shift for all transitions is crude, and those within an ion's own shell, which colour many such crystals, are missing. Its magnetic order, with its orbitals, has less symmetry than the given structure, and so adds to any difference between polarisations. Domains, or warmth, would average that part out.", "The order of its spins splits polarisations that the given structure makes alike, so the spread of the onsets is unsure, and the birefringence may owe something to that order.", "The remaining notes are on the crystal's structure and ground state.", "The crystal has moments on Pd, which has no U, and in our tests on such compounds the gap in r²SCAN+U was typically a third of HSE06's."]}, "run_times": {"this_property": ["HSE06 single point with band energies (18 atoms, 3×3×3 k-mesh, bands at 6 k-points, spin-polarised): 71 s on 16 vCPUs (Intel Xeon).", "r²SCAN+U single point with independent-particle optics (18 atoms, 144 k-points, 72-point k-mesh for the optics, 167 bands, k·p interpolation between the k-points, spin-polarised): 2.4 min on 16 vCPUs (Intel Xeon).", "r²SCAN+U single point with independent-particle optics (18 atoms, 144 k-points, 1 k-point for the optics, 45 empty bands, spin-polarised): 1.9 min on 16 vCPUs (AMD EPYC).", "Together these used 87 vCPU-minutes."]}}